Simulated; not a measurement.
{"formula": "KLuW2O8", "space_group": "C2/c", "property": "the optical frequencies, with the atoms that move in each", "method": {"name": "lattice dynamics at Γ, starting from the crystal as relaxed in PBE+U (U = 6.2 eV on W)", "program": "our DFT code", "run_in": "PBE+U", "as_run": ["Our DFT code calculated the vibrations at Γ by perturbation theory in PBE+U, for the relaxed crystal."], "in_general": "The harmonic frequencies at the zone centre of the primitive cell are calculated in the ground state's own method and magnetic order, for a metal or an insulator. They leave out the longitudinal shift, anharmonicity and the rest of the zone, so they can't show that a crystal is stable. Against 15 or more crystals' measurements, r²SCAN's and HSE06's highest frequency was typically 2 or 3% off, more if soft. Our DFT code gives the force constants, or VASP the forces on displaced atoms, from which our own scripts take them. The scripts impose the crystal's symmetry and the acoustic sum rule, and find the modes."}, "notes": ["Our DFT code calculated the vibrations at Γ by perturbation theory in PBE+U, for the relaxed crystal."], "values": {"lowest_optical_vibration_at_Γ_in_cm⁻¹": 55, "highest_vibration_at_Γ_without_the_longitudinal_shift_in_cm⁻¹": 903}, "structure": {"cell": {"a": 10.867, "b": 10.401, "c": 7.531, "beta": 131.06}, "sites": [["K", "4e", 0, 0.2049, 0.25], ["Lu", "4e", 0, 0.7753, 0.25], ["W", "8f", 0.1975, 0.4995, 0.2312], ["O", "8f", 0.0179, 0.3901, 0.9626], ["O", "8f", 0.1322, 0.0916, 0.6933], ["O", "8f", 0.1913, 0.4275, 0.4444], ["O", "8f", 0.2116, 0.1532, 0.1181]], "relaxed_in": "PBE+U (U = 6.2 eV on W)", "starting_structure": "a measured one from the Crystallography Open Database"}, "notes_on_the_results": {"notes": ["Optical vibrations at Γ in cm⁻¹, each with the element that has the largest share of its kinetic energy: 55 (53% Lu), 81 (81% W), 90 (57% Lu), 97 (40% Lu), 99 (46% K), 101 (47% K), 106 (61% Lu), 107 (47% W), 109 (64% K), 112 (48% W), 119 (83% K), 125 (53% K), 128 (50% W), 130 (50% K), 141 (59% K), 145 (36% K), 149 (52% O), 160 (76% O), 167 (70% W), 173 (77% O), 179 (38% W), 195 (49% W), 207 (88% O), 208 (53% W), 208 (65% O), 223 (93% O), 228 (93% O), 248 (52% O), 251 (84% O), 272 (80% O), 274 (91% O), 278 (97% O), 286 (99% O), 290 (96% O), 297 (99% O), 302 (91% O), 313 (95% O), 325 (92% O), 327 (93% O), 335 (87% O), 344 (87% O), 359 (93% O), 364 (92% O), 379 (95% O), 390 (87% O), 405 (96% O), 408 (96% O), 420 (98% O), 426 (98% O), 440 (99% O), 443 (87% O), 501 (100% O), 501 (100% O), 556 (92% O), 571 (92% O), 621 (98% O), 629 (98% O), 677 (96% O), 695 (96% O), 720 (93% O), 740 (92% O), 745 (92% O), 746 (91% O), 764 (92% O), 803 (94% O), 843 (99% O), 879 (97% O), 887 (98% O), 903 (97% O). In a polar crystal these are the transverse frequencies.", "Each element's frequency in cm⁻¹, if one of its atoms moved in every primitive cell, all in step, with the other atoms held, as a root mean square over sites and directions: K 122, Lu 131, W 255 and O 497. The root mean square of all the frequencies at Γ, with the three acoustic ones as zero, is 422 cm⁻¹."]}, "run_times": {"this_calculation": ["Our DFT code, PBE+U DFPT Γ-point phonons with their ground state (24 atoms, 3×3×3 k-mesh): 4.2 min on 16 vCPUs (AMD EPYC)."]}}